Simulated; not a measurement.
{"formula": "NiRh5Ir6", "space_group": "Immm", "property": "electric field gradients and quadrupole couplings", "method": {"name": "r²SCAN", "program": "our DFT code", "known_error": "These runs use our DFT code's usual PAW data, as the ground state did."}, "notes": ["The gradients are for atoms at rest. Vzz is the tensor's principal value of largest size. A coupling is the size of eQVzz/h, for the isotope's tabulated quadrupole moment Q (Stone, IAEA, INDC(NDS)-0833, 2021). A site's number counts its element's sites in the structure's order.", "Spin–orbit coupling is left out, which can move the gradients at and beside Ir. In our tests it moved some heavy elements' by next to nothing, and Bi's in Bi₂Se₃ by over half.", "The gradients are those of the magnetic state, whose order, uneven filling of the orbitals or slight distortion can give a site a gradient or an asymmetry that the structure's symmetry forbids. Where it makes a site's atoms differ, the largest is given. An NQR line leaves out the hyperfine field of that order, which would split it.", "The remaining notes are on the crystal's structure and ground state.", "r²SCAN can give a metal moments that are too large, or that the real one lacks, and can choose the wrong order."], "caution": "Some of these results are doubtful; see the notes after them.", "structure": {"cell": {"a": 3.802, "b": 7.602, "c": 11.414}, "sites": [["Ni", "2a", 0, 0, 0], ["Rh", "2d", 0.5, 0, 0.5], ["Rh", "4i", 0, 0, 0.3323], ["Rh", "4j", 0.5, 0, 0.1666], ["Ir", "4h", 0, 0.2526, 0.5], ["Ir", "8l", 0, 0.2484, 0.1655]], "relaxed_in": "r²SCAN", "starting_structure": "a calculated one from the Alexandria database"}, "values": {"sites": {"Ni": {"Vzz_1e21_V_per_m2": 0.79, "asymmetry": 0.18, "isotope": "61Ni", "quadrupole_coupling_size_MHz": 3.08, "highest_NQR_line_MHz": 1.55}, "Rh1": {"Vzz_1e21_V_per_m2": -1.2, "asymmetry": 0.79}, "Rh2": {"Vzz_1e21_V_per_m2": -0.99, "asymmetry": 0.4}, "Rh3": {"Vzz_1e21_V_per_m2": 0.83, "asymmetry": 0.76}, "Ir1": {"Vzz_1e21_V_per_m2": -4.55, "asymmetry": 0.6, "Vzz_axis": "along c", "isotope": "191Ir", "quadrupole_coupling_size_MHz": 89.7, "highest_NQR_line_MHz": 47.5}, "Ir2": {"Vzz_1e21_V_per_m2": -2.17, "asymmetry": 1.0, "isotope": "191Ir", "quadrupole_coupling_size_MHz": 42.8, "highest_NQR_line_MHz": 24.7}}}, "ground_state": {"method": "r²SCAN", "program": "our DFT code", "energy_above_hull_meV_per_atom": 36, "magnetic_order": "ferromagnetic"}, "notes_on_the_results": {"notes": ["By Löwdin's projections in our DFT code, Ir1's d orbitals hold 7.87 electrons, and dxy + dx²−y² − (dxz + dyz)/2 − dz² is +0.03, with z along the axis of Vzz; Ir2's d orbitals hold 7.87 electrons, and dxy + dx²−y² − (dxz + dyz)/2 − dz² is +0.03, with z along the axis of Vzz. These counts move charge from anions to cations, so they compare only between sites with like neighbours, and to about 0.03 electron. A positive imbalance makes Vzz more positive, but uneven p orbitals, which aren't counted, often outweigh it.", "The gradient at Ir1 and Ir2 is less sure than the known error says.", "The gradient at Ni is less sure than the known error says. In our repeats of gradients over 0.3 × 10²¹ V/m² that passed our other checks, our DFT code's and VASP's sizes differed by over a quarter at 17 of 48 sites of Ni, against 4% of the sites of most other elements.", "At Ni, Rh1, Rh2 and Rh3, a coarser mesh of k-points may change the gradient by up to a quarter, or by 0.04 × 10²¹ V/m² where it is small.", "Where the asymmetry is near 1, Vzz's sign and axis say little."]}, "run_times": {"this_property": ["Our DFT code, r²SCAN single point with electric field gradients (12 atoms, 1,152 k-points, spin-polarised): 3.3 min on 16 vCPUs (Intel Xeon).", "Our DFT code, r²SCAN single point with electric field gradients on a coarser k-mesh as a check (12 atoms, 540 k-points, spin-polarised): 4.4 min on 4 vCPUs (Intel Xeon).", "Our DFT code, r²SCAN single point (12 atoms, 540 k-points, spin-polarised): 94 s on 16 vCPUs (Intel Xeon).", "Together these used 95 vCPU-minutes."]}}